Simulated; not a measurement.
{"formula": "AgNiF3", "space_group": "R-3", "property": "orbital make-up of the electronic states", "method": {"name": "r²SCAN+U (U = 2.4 eV on Ni), with Löwdin's projections of the states", "program": "our DFT code", "known_error": "In our tests on eleven compounds of Cr to Ni, VASP's U, which acts on other orbitals than our DFT code's, gave the d states 1 to 9 points more of the valence edge, in one made the lowest empty state another band's, and moved the d states' centre up by up to 0.4 eV and the anion's p down by up to 0.6 in the five where those were compared, while another choice of orbitals often changes a share by 10 to 60% of itself."}, "notes": ["Our DFT code projects the states on free atoms' orbitals, made orthogonal by Löwdin's method, and our own script averages over energy, so counts and shares are approximate.", "A shell's centre is the mean energy of the middle 80% of its filled states, over all its element's atoms, and its marks are the means around their 10% and 90% points. Its count includes its share of the bonds, so a formally empty shell has one too.", "What a shell has below the lowest energy that is counted, as in the 2s bands of N, O and F, is left out, so its count can be short.", "Energies are from the valence-band top, and states are counted down to −12 eV. A shell may have gaps between its marks, so its centre is a mean and needn't be a level. Weight in a distant band can pull a mark far out, and the centre too.", "The U lowers the filled states of the shell that it acts on and raises the empty ones, so these figures depend on its size.", "The shares of the highest filled and the lowest empty state are means over any states that are degenerate with them. Those within 0.3 eV can differ, since a flatter band nearby can outweigh that state.", "The remaining notes are on the crystal's structure and ground state.", "In our tests on five chlorides and bromides, the gap in r²SCAN with a U was up to 1.5 eV too narrow. We have tested no fluoride, whose gap may be several eV too narrow.", "r²SCAN+U can choose the wrong magnetic order, or give one to a crystal that really has none."], "caution": "Some of these results are doubtful; see the notes after them.", "values": {"filled_shells": {"Ag 4d": {"electrons_per_atom": 9.9, "centre_eV": -0.94, "lower_mark_eV": -2.6, "upper_mark_eV": -0.3}, "Ni 3d": {"electrons_per_atom": 8.1, "centre_eV": -2.52, "lower_mark_eV": -5.7, "upper_mark_eV": -1.2}, "F 2p": {"electrons_per_atom": 5.7, "centre_eV": -4.01, "lower_mark_eV": -5.7, "upper_mark_eV": -1.5}}, "shares_within_0.3_eV_of_the_valence_band_top_percent": {"Ag 4d": 71, "F 2p": 22, "Ni 3d": 6, "the rest": 1}, "shares_within_0.3_eV_of_the_conduction_band_bottom_percent": {"F 2p": 4, "Ag 4d": 2, "the rest": 94}, "shares_of_the_highest_filled_state_percent": {"Ag 4d": 67, "F 2p": 27, "Ni 3d": 6, "the rest": 1}, "shares_of_the_lowest_empty_state_percent": {"F 2p": 2, "Ag 4d": 2, "the rest": 96}, "other_spins_edge_below_the_valence_band_top_eV": 0.18, "other_spins_edge_above_the_conduction_band_bottom_eV": 0.09, "top_and_bottom_have_opposite_spins": false}, "structure": {"cell": {"a": 5.28, "c": 16.727}, "sites": [["Ag", "6c", 0, 0, 0.1477], ["Ni", "6c", 0, 0, 0.3371], ["F", "18f", 0.0072, 0.3762, 0.9328]], "relaxed_in": "r²SCAN+U (U = 2.4 eV on Ni)", "starting_structure": "a calculated one from the Alexandria database"}, "ground_state": {"method": "r²SCAN+U", "program": "our DFT code", "energy_above_hull_meV_per_atom": 39, "magnetic_order": "ferromagnetic", "kind_of_order_is_decided_in_this_method": false}, "notes_on_the_results": {"notes": ["The rest of the states lies in shells that aren't named, such as most elements' outer s, or in no orbital, as between the atoms. At the conduction-band bottom it is so large that the named shells are a poor description. Most metals' empty p shells aren't projected on, so their neighbours' counts and shares take in part of that weight.", "The remaining notes are on the crystal's structure and ground state.", "The crystal lies 39 meV per atom above another structure of this formula, one from our own calculations in space group Pnma.", "The magnetic order is undecided, since the lowest states are too close to rank with confidence.", "The gap depends on the order: in r²SCAN+U and on the same k-points, another state, with opposed spins and no net moment, has a gap that is 0.14 eV wider."]}, "run_times": {"this_property": ["Our DFT code, r²SCAN+U single point with density of states (10 atoms, 6×6×6 k-mesh, 13×13×13 k-mesh for the density of states, spin-polarised): 49 s on 16 vCPUs (AMD EPYC)."]}}